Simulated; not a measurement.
{"formula": "FeAl3", "space_group": "P4_2/mnm", "property": "surface energy and band edges", "of": {"face": "(0 0 1)", "terminations": ["Al, with Al at 0.16 Å beneath it as cut", "FeAl, with Al at 1.49 Å beneath it as cut"]}, "method": {"name": "r²SCAN on a slab", "program": "dft"}, "notes": ["The cut breaks 25.7 Al–Al (2.79 to 2.97 Å) and 15.4 Fe–Al (2.35 to 2.44 Å) bonds per nm², for the two new faces together.", "The slab's two sides differ, so its energy and stress are their means, and any pair of numbers is in the order of the terminations.", "The slab is bare and stoichiometric. A learned potential (PET-OMat) chose its cut.", "The remaining notes are on the crystal's structure and ground state.", "r²SCAN puts the magnetic metals Cr, Fe and Co too low in energy beside many of their compounds, so one that has been made can seem unstable, most of all where that element is among its competing phases.", "In an intermetallic compound, boride, carbide or silicide of a transition metal, the gap in r²SCAN can be too wide as well as too narrow."], "caution": "Some of these results are doubtful; see the notes after them.", "values": {"mean_surface_energy_J_per_m2": null, "ionisation_energy_eV": null, "electron_affinity_eV": null}, "structure": {"cell": {"a": 6.239, "c": 6.265}, "sites": [["Fe", "4f", 0.1544, 0.1544, 0], ["Al", "4c", 0, 0.5, 0], ["Al", "8j", 0.344, 0.344, 0.2628]], "relaxed_in": "r²SCAN", "starting_structure": "a calculated one from the Alexandria database", "slab": {"atoms": 48, "thickness_A": 18.8, "surface_cell": {"a": 6.24, "b": 6.24, "gamma": 90.0}}}, "ground_state": {"method": "r²SCAN", "program": "dft", "energy_above_hull_meV_per_atom": 19, "magnetic_order": "none"}, "notes_on_the_results": {"notes": ["As cut, the slab has an electric field inside, from a polar cut or from charge that passes between its sides, and it wasn't relaxed. Another termination of this face needn't have one. Such a field tilts a slab's levels, and makes its energy depend on its thickness. So its figures are unreliable, and none is given as a value."], "on_the_method": {"known_error": "None applies, since it gives no value."}}, "run_times": {"this_property": ["The learned potential PET-OMat, first guess at the structure, which DFT may not use (16 atoms): 8 s on 4 vCPUs (AMD EPYC).", "The learned potential PET-OMat, screening and relaxations of candidate slabs, 3 runs (at most 128 atoms): from 89 s (1 face) to 6.2 min (13 faces) on 16 vCPUs, summing to 10 min.", "r²SCAN single point, 21 runs: from 19 s (48 atoms, 9 k-points, cell with vacuum) to 10 min (160 atoms, 35 k-points, cell with vacuum) on 16 vCPUs (Intel Xeon), summing to 54 min.", "r²SCAN single point, 5 runs: from 13 s (16 atoms, 150 k-points) to 36 s (32 atoms, 25 k-points, cell with vacuum) on 4 vCPUs (Intel Xeon), summing to 2.2 min.", "r²SCAN single point, 3 runs (16 atoms): from 16 s (891 k-points) to 3.4 min (882 k-points) on 4 vCPUs (Intel Xeon), summing to 4.6 min.", "r²SCAN single point (48 atoms, 49 k-points, cell with vacuum): 74 s on 16 vCPUs (Intel Xeon).", "r²SCAN single point, 2 runs: 5 s (32 atoms, 504 k-points) and 5 s (96 atoms, 28 k-points, cell with vacuum) on one H100 GPU.", "r²SCAN relaxation in a fixed cell, 4 runs (cell with vacuum): from 35 s (48 atoms, 9 k-points, 7 steps) to 80 s (96 atoms, 15 k-points, 5 steps) on 16 vCPUs (AMD EPYC), summing to 3.7 min.", "r²SCAN relaxation in a fixed cell, 9 runs (cell with vacuum): from 21 s (32 atoms, 16 k-points, 5 steps) to 4.3 min (160 atoms, 15 k-points, 6 steps) on 16 vCPUs (Intel Xeon), summing to 22 min.", "HSE06 single point with band energies (16 atoms, 54 k-points, bands at 3 k-points): 22 s on 16 vCPUs (Intel Xeon).", "r²SCAN single point with band energies, 2 runs (16 atoms, bands at 1 k-point): 11 s (5×5×5 k-mesh) and 13 s (54 k-points) on 4 vCPUs (Intel Xeon).", "r²SCAN single point with band energies, 3 runs (cell with vacuum): from 26 s (48 atoms, 25 k-points, bands at 10 k-points) to 7.5 min (160 atoms, 28 k-points, bands at 14 k-points) on 16 vCPUs (Intel Xeon), summing to 15 min.", "HSE06 single point, 5 runs (cell with vacuum): from 33 s (32 atoms, 9 k-points) to 18 min (96 atoms, 6 k-points) on 16 vCPUs (Intel Xeon), summing to 32 min.", "Together these used 38 vCPU-hours and 9 s of an H100.", "These runs were for 6 cuts of its faces together."]}}